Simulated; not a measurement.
{"formula": "TmFe6Ge6", "space_group": "Immm", "property": "magnetic ground state among collinear orders", "method": {"name": "r²SCAN", "program": "our DFT code", "known_error": "On metals of V to Ni other than oxides and halides in our tests, it told rightly whether a magnet has a net moment or is an antiferromagnet in 82 of 96, made strong magnets' net moments 14% too large on average, and gave moments to 13 of 22 that have no magnetic order. Its competing phases and elements may have used any of our builds. Put on one zero, their energies agreed within 0.13 meV per atom in nine of ten, but about one magnetic run in fifty ended in another state."}, "notes": ["The moments are spins alone, and a site's is that within a sphere whose radius is about 0.4 of its atom's shortest bond.", "A label such as Fe1 counts that element's sites, in the structure's order.", "Tm is calculated as trivalent, with its 4f electrons held in the core, so their moment and levels are left out. Its PAW file is pslibrary's, regenerated with an added f projector that was set by agreement with VASP.", "Plain r²SCAN's moments in the antiferromagnetic metals that we tested were about right where the measured ones are large, but 1 to 2 μB too high where those are about 2 μB or less. Plain r²SCAN also gives moments, small or large, to many metals that have no magnetic order."], "caution": "Some of these results are doubtful; see the notes after them.", "structure": {"cell": {"a": 5.105, "b": 8.148, "c": 26.473}, "sites": [["Tm", "2a", 0, 0, 0], ["Tm", "4j", 0.5, 0, 0.1686], ["Fe", "4h", 0, 0.2511, 0.5], ["Fe", "8k", 0.25, 0.25, 0.25], ["Fe", "8l", 0, 0.2503, 0.1667], ["Fe", "16o", 0.25, 0.2494, 0.0834], ["Ge", "4g", 0, 0.3448, 0], ["Ge", "4i", 0, 0, 0.1119], ["Ge", "4i", 0, 0, 0.2231], ["Ge", "4i", 0, 0, 0.4447], ["Ge", "4j", 0.5, 0, 0.0561], ["Ge", "4j", 0.5, 0, 0.2798], ["Ge", "4j", 0.5, 0, 0.3902], ["Ge", "8l", 0, 0.1546, 0.3337]], "relaxed_in": "r²SCAN", "starting_structure": "a calculated one from the Materials Project"}, "values": {"magnetic_order_without_4f_moments": "antiferromagnetic", "kind_of_order_is_decided_in_this_method": true, "net_moment_without_4f_moments_μB_per_formula_unit": 0.0, "site_moments_without_4f_moments_μB": {"Fe1": [2.54, -2.54], "Fe2": [2.53, -2.53], "Fe3": [2.53, -2.53], "Fe4": [2.53, -2.53], "Ge1": [0.04, -0.04], "Ge8": [0.04, -0.04]}, "list_of_orders": [{"order": "the ground state's order (spins opposed in none of the Fe1–Fe4 pairs at 2.55 Å, none of the Fe3–Fe4 pairs at 2.55 Å, none of the Fe2–Fe3 pairs at 2.55 Å and all of the Fe1–Fe1 pairs at 4.08 Å)", "energy_meV_per_magnetic_atom": -16.3}, {"order": "parallel spins", "energy_meV_per_magnetic_atom": 0}, {"order": "spins opposed in none of the Fe1–Fe4 pairs at 2.55 Å, none of the Fe3–Fe4 pairs at 2.55 Å, all of the Fe2–Fe3 pairs at 2.55 Å and all of the Fe1–Fe1 pairs at 4.08 Å", "energy_meV_per_magnetic_atom": 49}, {"order": "spins opposed in all of the Fe1–Fe4 pairs at 2.55 Å, none of the Fe3–Fe4 pairs at 2.55 Å, none of the Fe2–Fe3 pairs at 2.55 Å and all of the Fe1–Fe1 pairs at 4.08 Å", "energy_meV_per_magnetic_atom": 65}]}, "ground_state": {"method": "r²SCAN", "program": "our DFT code", "energy_above_hull_meV_per_atom": 0}, "notes_on_the_results": {"notes": ["By their coarse meshes of k-points, the list's energies can be several meV off.", "Spins are parallel out to 2.55 Å, and opposed in all of the Fe1–Fe1 pairs at 4.06 Å and in all of the Fe4–Fe4 pairs at 4.06 Å. The spins form alternating (010) layers, 4.1 Å apart.", "This is the lowest state found from 25 collinear starts. The list's distances and energies, per Fe, are from rougher runs with fewer k-points, on the structure relaxed from parallel spins. With the two compared states relaxed and with the full k-points, this state lies 16.4 meV per Fe below parallel spins. The list leaves out further states, from +56 up."]}}